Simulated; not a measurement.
{"formula": "Yb2O2(CN2)", "space_group": "P-3m1", "property": "surface energy and band edges", "of": {"face": "(0 1 -1 1)", "termination": "O, with N at 0.34 Å beneath it as cut"}, "method": {"name": "r²SCAN on a slab, with HSE06 for the band edges that are marked so", "program": "dft", "known_error": "Magnets with a gap are untested, and on ten faces of other crystals ionisation energies were on average 0.8 eV too low in r²SCAN and 0.4 eV off in HSE06, and up to 1.7 and 1.1 too low."}, "notes": ["The slab was started in the crystal's magnetic order, and no other was tried at the face.", "Its f electrons can settle in other orbitals than the crystal's, which isn't checked directly. In our tests that moved a metal's surface energy by about 0.1 J/m², and made an oxide's far too high.", "The moments are sizes, for each element's outermost atoms, however deep those lie. Each is within a sphere whose radius is about 0.4 of its atom's shortest bond, so a change in that bond at the face changes the value by that alone.", "The cut breaks 6.3 Yb–N (2.51 Å) and 6.3 Yb–O (2.19 Å) bonds per nm², for the two new faces together.", "The slab's atoms weren't shaken in DFT, so any distortion that orders the orbitals at the face may have been missed. In our tests with a U on six faces whose ions have a choice of orbitals, shaking lowered two surface energies, by 12 and 23%.", "The slab is bare and stoichiometric. A learned potential (PET-OMat) chose its cut and starting positions, from which r²SCAN relaxed it, with its middle held. A reconstruction may have been missed.", "The values leave out spin–orbit coupling.", "The remaining notes are on the crystal's structure and ground state.", "r²SCAN binds trivalent Yb too weakly, by about 0.6 eV for each Yb atom beyond its usual error, and divalent YbCl₂ by 0.4, in our tests against measurement. It also puts Yb's filled 4f levels too high, which narrows the gap of a compound of divalent Yb or closes it.", "Beside the open 4f shell of trivalent Ce, Eu or Yb, the gap in r²SCAN usually opens at the 4f levels, and was 4 to 8 times too narrow in our tests on five oxides.", "r²SCAN can choose the wrong magnetic order, or give one to a crystal that really has none."], "caution": "Some of these results are doubtful; see the notes after them.", "structure": {"cell": {"a": 3.638, "c": 8.073}, "sites": [["Yb", "2d", "1/3", "2/3", 0.3226], ["C", "1a", 0, 0, 0], ["O", "2d", "1/3", "2/3", 0.6025], ["N", "2c", 0, 0, 0.1519]], "relaxed_in": "r²SCAN", "starting_structure": "a calculated one from the Materials Project", "slab": {"atoms": 42, "thickness_A": 17.6, "surface_cell": {"a": 3.64, "b": 8.85, "gamma": 101.9}}}, "values": {"surface_energy_J_per_m2": 0.79, "ionisation_energy_eV": 5.62, "electron_affinity_eV": 5.22, "ionisation_energy_hse06_eV": 6.56, "electron_affinity_hse06_eV": 2.55, "gap_at_face_eV": 0.4, "tensile_surface_stress_averaged_over_directions_N_per_m": 1.6, "outer_atoms_move_out_from_slab_middle_A": {"O": -0.02}, "moment_within_spheres_of_topmost_atoms_μB": {"Yb": 0.91}, "their_moment_within_spheres_in_the_crystal_μB": {"Yb": 0.93}}, "ground_state": {"method": "r²SCAN", "program": "dft", "energy_above_hull_meV_per_atom": 0, "magnetic_order": "ferromagnetic", "kind_of_order_is_decided_in_this_method": false}, "notes_on_the_results": {"notes": ["The surface stress isn't converged with thickness: a thinner slab gives 1.1 N/m.", "The remaining notes are on the crystal's structure and ground state.", "The magnetic order is undecided, since the lowest states are too close to rank with confidence.", "The gap depends on the order: in r²SCAN and on the same k-points, another state, with opposed spins and no net moment, has a gap that is 0.11 eV wider."]}, "run_times": {"this_property": ["The learned potential PET-OMat, screening and relaxations of candidate slabs, 3 runs (at most 96 atoms): from 34 s (1 face) to 5.0 min (12 faces) on 16 vCPUs (AMD EPYC), summing to 8.4 min.", "r²SCAN relaxation in a fixed cell, 6 runs (spin-polarised, cell with vacuum): from 11 s (14 atoms, 49 k-points, 4 steps) to 2.4 min (84 atoms, 16 k-points, 6 steps) on 16 vCPUs (AMD EPYC), summing to 6.8 min.", "r²SCAN single point, 7 runs (spin-polarised): from 16 s (14 atoms, 176 k-points) to 1.7 min (84 atoms, 16 k-points, cell with vacuum) on 16 vCPUs (AMD EPYC), summing to 6.5 min.", "r²SCAN single point, 5 runs (spin-polarised): from 10 s (7 atoms, 320 k-points) to 77 s (28 atoms, 10 k-points, cell with vacuum) on 4 vCPUs (AMD EPYC), summing to 2.7 min.", "r²SCAN single point with band energies, 3 runs (spin-polarised, cell with vacuum): from 17 s (21 atoms, 64 k-points, bands at 16 k-points) to 2.5 min (84 atoms, 16 k-points, bands at 13 k-points) on 16 vCPUs (AMD EPYC), summing to 5.0 min.", "r²SCAN single point with band energies, 2 runs (7 atoms, bands at 1 k-point, spin-polarised): 5 s (72 k-points) and 7 s (243 k-points) on 4 vCPUs (AMD EPYC).", "HSE06 single point with band energies (7 atoms, 72 k-points, bands at 1 k-point, spin-polarised): 44 s on 16 vCPUs (AMD EPYC).", "HSE06 single point, with its SCF unconverged, 3 runs (spin-polarised, cell with vacuum): from 5.0 min (28 atoms, 10 k-points) to 32 min (56 atoms, 9 k-points) on 16 vCPUs (AMD EPYC), summing to 62 min.", "HSE06 single point, 2 runs (spin-polarised, cell with vacuum): 16 min (14 atoms, 25 k-points) and 38 min (28 atoms, 10 k-points) on 16 vCPUs (AMD EPYC).", "Together these used 39 vCPU-hours.", "These runs were for 3 cuts of its faces together."]}}